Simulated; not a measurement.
{"formula": "CoPd2Ag", "space_group": "R-3m", "property": "optical response and colour of a metal", "method": {"name": "r²SCAN", "program": "dft", "known_error": "In our tests on 21 metals, its reflectance near 633 nm missed the measured one by 4 percentage points in the median, but by 19 to 28 in copper, TiN and AuAl₂, and in an earlier test by 38 in VN."}, "notes": ["The spectrum is that of independent particles, without local fields or spin–orbit coupling. The free electrons' damping isn't calculated, but taken as 0.1 eV. The transitions between bands are smeared by 0.1 eV, and their lifetimes, which would smooth peaks and dips, are left out.", "A reflectance is a flat surface's at normal incidence, and the colour is that of its mirror reflection in daylight. They and ε are means over polarisations. The film is free-standing and has that mean ε, and the sunlight is AM1.5G. The sphere is far smaller than the wavelength, and a value for a range is a mean over photon energy.", "r²SCAN puts the filled d bands of Ag too high, so any transitions from them begin too low, in a true metal by some tenths of an eV. These are the figures of the magnetic order that is given, and can change much with that order. The plasma energy and colour can be far off if the moments are false.", "The lowest plasmon is taken as the first energy at which ε₁ rises through zero with an ε₂ under 2, or under 5 if that zero is sharp.", "The remaining notes are on the crystal's structure and ground state.", "r²SCAN puts the magnetic metals Cr, Fe and Co too low in energy beside many of their compounds, so one that has been made can seem unstable, most of all where that element is among its competing phases.", "r²SCAN can give a metal moments that are too large, or that the real one lacks, and can choose the wrong order."], "values": {"unscreened_plasma_energy_of_free_electrons_eV": 6.44, "least_unscreened_plasma_energy_over_polarisations_eV": 5.77, "polarisation_of_plasmon_and_onset": "across c", "lowest_plasmon_eV": null, "interband_onset_eV": null, "reflectance_percent": {"450 nm": 58, "550 nm": 59, "633 nm": 61, "650 nm": 62}, "permittivity_at_633_nm": {"ε1": -7.4, "ε2": 18}, "interband_ε2": {"0.5 eV": 41, "0.75 eV": 37, "1 eV": 32, "1.25 eV": 26, "1.5 eV": 23, "2 eV": 18, "3 eV": 13, "5 eV": 4.4}, "plasmonic_quality_−ε1/ε2_at_633_nm": 0.41, "colour_CIELAB": {"L*": 81, "a*": 1, "b*": 1, "C*": 2}, "sunlight_absorbed_by_an_opaque_piece_percent": 32, "daylight_through_a_10_nm_film_percent": 24, "width_of_hyperbolic_range_eV": 0.0, "absorption_of_a_small_sphere_in_water_um2_per_um3": {"400 to 700 nm": 16, "700 to 1350 nm": 4.5}, "mean_interband_ε2_from_800_to_2500_nm": 31}, "structure": {"cell": {"a": 2.756, "c": 26.736}, "sites": [["Co", "3a", 0, 0, 0], ["Pd", "6c", 0, 0, 0.2562], ["Ag", "3b", 0, 0, 0.5]], "relaxed_in": "r²SCAN", "starting_structure": "a calculated one from the Alexandria database"}, "ground_state": {"method": "r²SCAN", "program": "dft", "energy_above_hull_meV_per_atom": 78, "magnetic_order": "ferromagnetic"}, "notes_on_the_results": {"notes": ["The free electrons' plasma energy is 6.44 eV (6.8 across c and 5.8 along c). The plasmon is given for light polarised across c, where the crystal conducts best. That polarisation's ε₁ first rises through zero at 8.01 eV, but with an ε₂ of 2.2 that is too damped to count as a plasmon. With such a loss a zero counts only if its width is under a fifth of its energy, and this one's width is 6.79 eV. That polarisation has no plasmon up to 24 eV. By axis, the lowest plasmons are: none under 8 eV across c and 7.93 eV along c.", "For light polarised across c, the ε₂ of the transitions between bands is already over 1 at 0.3 eV, the lowest energy that is looked at, so no onset is given.", "The absorption of a small sphere of it in water has no strong, clear peak between 0.5 and 5 eV, but rises to 113 μm² per μm³ by 5 eV. The sphere's plasmon needs ε₁ near −3.5 and a small ε₂."]}, "run_times": {"this_property": ["r²SCAN single point with independent-particle optics (4 atoms, 6,272 k-points, 74 bands, k·p interpolation between the k-points, spin-polarised): 1.9 min on 16 vCPUs (Intel Xeon)."]}}